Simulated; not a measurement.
{"subject": "A step of wet etching: the Si–N bond of SiF₃–NHSiH₃, attacked in water by HF₂⁻, with 1 further water molecule", "context": "The cluster is a free molecule that stands for one site of silicon nitride, with no lattice to hold it. The etchant is met in buffered and dilute HF. Clusters and etchants are crossed systematically, so this needn't be a workable etch, and one step's rate isn't a film's etch rate.", "cluster_smiles": "F[Si:1](F)(F)[NH:2][SiH3]", "etchant_smiles": "[F-:3].F", "numbered_atoms": "1 is the centre, 2 leaves it, and 3 or an atom like it attacks. Protons on N, O, S and halogens are free to move, so the names are of the starting forms.", "total_charge": -1, "method": {"search": "A learned potential (OrbMol-v2), with a correction for the solvent that we fitted to DFT, searched at random for the complexes, intermediates and saddles, with protons passing directly or by way of the other molecules. It kept only paths on which the named etchant breaks the named bond, though a water may bind the centre too, and which leave the cluster's other bonds whole. So an attack by another of the molecules, on another bond or on a capping group may be faster. Most of that search ran on a quicker network that we taught to copy the potential, which then refined the lowest. All structures are closed shells, so no path by way of radicals, or of the solid's own electrons and holes, was searched.", "structures_and_vibrations": "B3LYP-D4 in PySCF, in a C-PCM continuum of water with SMD's radii (but at least 2 Å for metals), then converged the lowest candidates, followed each saddle downhill to both its ends by relaxations in short steps, and gave the vibrations, by differences of its forces. Its basis is def2-SVP on H to F, and def2-TZVP on heavier atoms without the main groups' f functions, with diffuse functions on N, chalcogens and halogens. Every structure, vibration and energy here is from DFT or beyond. ", "energies": "Final energies are single points by PySCF, in the def2-TZVPD basis with density fitting, in SMD's continuum of water at 25 °C, with SMD18's radii for Br and I and at least 2 Å for each metal. Elements past Kr have def2's scalar-relativistic core potentials, and there is no other relativity, no spin–orbit coupling and no counterpoise correction. The second continuum is C-PCM, with 1.2 times the van der Waals radii (1.32 Å for H, and at least 2.4 Å for metals) and no surface tensions. The values in a vacuum are on the same structures. There most ions with two or more negative charges don't bind their last electrons, which only the basis holds in. CCSD(T) is a composite estimate of its basis limit in a vacuum, with ωB97M-V's solvation energy added: Hartree–Fock in quadruple zeta, MP2's correlation extrapolated from triple and quadruple zeta (both by PySCF), and Psi4's DLPNO-CCSD(T) less its local MP2 in triple zeta, with its normal cut-offs, but for a tight one on pairs and looser ones on triples. The bases are jun-cc-pV(n+d)Z for H, B to F and Al to Cl, cc-pwCVnZ for the d block, and aug-cc-pwCVnZ less its highest diffuse shell for the heavier p block, with core potentials from Cu on. The d block's outer cores and the heavier p block's d shells are correlated, and other cores are frozen. On 14 small reactions of ours, the local approximation was 0.014 eV (0.6% of their mean size) from canonical CCSD(T) on average, and at most 0.04 eV (3%), and bound every complex a little too weakly.", "charges_and_bond_orders": "Charges, Wiberg's bond orders (both in intrinsic atomic orbitals) and frontier levels are ωB97M-V's in SMD. Atoms are numbered by their lines in that point's own structure, and angles are in degrees.", "free_energies": "A free energy adds to each method's energy the zero-point and thermal terms of a rigid rotor and harmonic oscillator, with Grimme's free-rotor entropy for soft modes, at 1 mol/L. Each state is the lowest arrangement that was found for it, with no symmetry number or entropy of conformers, so values are for one bond. Changes of conformer and of hydrogen bonds, the moves of protons away from an intermediate's centre or within the reactants' and products' complexes, and a metal's uptake of water are all taken to be fast.", "barriers_and_rates": "The barrier is the largest rise in free energy along the path, from the separate reactants, their complex, or any intermediate that is reached before that rise's top. B3LYP-D4, with estimated thermal terms, judges which minima off the path are so reached. But where such a minimum seemed deep enough to raise the barrier, and its way in lay within about 30 kJ/mol of that top, ωB97M-V at 25 °C settles it for all methods. Every method's barrier is along the path that is lowest by ωB97M-V, which needn't be its own lowest. Rates are Eyring's, with no tunnelling or recrossing. The continuum is that of pure water at 25 °C at every temperature, which is a rough stand-in for a hot or concentrated bath, and its own entropy is counted in the energy. Bringing molecules together costs a gas's entropy here, so a barrier from the separate reactants probably grows too fast with temperature, by roughly 15 kJ/mol in 100 K, and these rates give no reliable activation energy."}, "known_errors": "These calculations missed their check against measurements, in every method. On 31 measured rates of molecules in water, ωB97M-V's barriers are 13 kJ/mol (17%) off on average, which is over a hundredfold in rate. It orders 49 of 53 clearly different pairs of molecules' rates rightly, but its differences are about as far off as the measured ones are large. Against 19 etch rates of Si, Ge and their compounds, each taken as one site's barrier, it's 27 kJ/mol (30%) off, and orders only 16 of 21 clear pairs rightly, so it doesn't predict selectivities. Its 22 activation energies are 30 kJ/mol (51%) too low on average. No molecule tested an oxidation, fluoride's attack on Si, or any bond of Si or Ge but Si–O, and nothing tested HfO₂, ZrO₂, a low-k film or any III–V compound but AlN. For Si–N bonds, ωB97M-V's barriers are 38 kJ/mol (40%) too low on average against six etch rates of silicon nitride, and they wrongly make it faster than silica in dilute HF. The continuum alone hydrates a small ion too weakly, so with few waters the separate reactants lie too high, by tens of kJ/mol where there are none, and the levels above them are too low. The barrier can still be much higher, with so little water to carry a proton or hydrate the group that leaves. In our own tests, three new searches in place of the one, with an earlier and less thorough way of following them up, moved 102 barriers by 4 kJ/mol (6%) on average, 13 of them by over 10, and by at most 26. Converging and vibrating the structures again in a triple-zeta basis on every atom moved 21 smaller cases' barriers by 1.2 kJ/mol (1.4%) on average, and by at most 4. The forces leave out the grid's response. Adding it, on a finer grid, moved 34 structures' free energies by 0.3 kJ/mol on average (0.4% of a typical barrier), and by at most 3.", "separate_reactants": {"about": "The zero of every level is the cluster alone at 1 mol/L, and the etchant together with its waters at 1 mol/L, each in the continuum.", "cluster": {"centre": "Si2", "centre's_charge": 2.09, "centre's_neighbours": [{"atoms": "Si2–N5", "group": "NH(Si), which leaves", "length_ang": 1.665, "bond_order": 0.86, "charge": -1.22, "hydrogen_bonds_accepted": 0}, {"atoms": "Si2–F1", "group": "F", "length_ang": 1.595, "bond_order": 0.65, "charge": -0.57, "hydrogen_bonds_accepted": 0, "angle_from_the_leaving_atom": 115}, {"atoms": "Si2–F3", "group": "F", "length_ang": 1.59, "bond_order": 0.65, "charge": -0.57, "hydrogen_bonds_accepted": 0, "angle_from_the_leaving_atom": 111}, {"atoms": "Si2–F4", "group": "F", "length_ang": 1.592, "bond_order": 0.65, "charge": -0.57, "hydrogen_bonds_accepted": 0, "angle_from_the_leaving_atom": 113}], "highest_filled_eV": -10.574, "lowest_empty_eV": 0.729, "imaginary_modes_counted_as_real_per_cm": ["52i"]}, "etchant_with_its_waters": {"molecules": "HF₂⁻ + H₂O", "highest_filled_eV": -11.22, "imaginary_modes_counted_as_real_per_cm": ["16i"]}}, "mechanism": "associative: the centre takes a new group, and the bond breaks afterwards", "lowest_path_found": [{"point": "the reactants' complex", "molecules": "Si₂H₄NF₃ + HF₂⁻ + H₂O", "free_energy_at_25_C_kJ_per_mol": {"ωB97M-V": 19.9, "PBE0-D3(BJ)": 19.5, "r²SCAN-D4": 16.2, "LC-ωPBE-D3(BJ)": 23.3, "CCSD(T)": 20.9, "ωB97M-V in C-PCM": 20.5}, "energy_without_thermal_terms_by_ωB97M-V_kJ_per_mol": -26.1, "centre": "Si2", "centre's_charge": 2.07, "centre's_neighbours": [{"atoms": "Si2–N5", "group": "NH(Si), which leaves", "length_ang": 1.659, "bond_order": 0.88, "charge": -1.24, "hydrogen_bonds_accepted": 0}, {"atoms": "Si2–F1", "group": "F", "length_ang": 1.595, "bond_order": 0.65, "charge": -0.57, "hydrogen_bonds_accepted": 0, "angle_from_the_leaving_atom": 112}, {"atoms": "Si2–F3", "group": "F", "length_ang": 1.598, "bond_order": 0.64, "charge": -0.57, "hydrogen_bonds_accepted": 0, "angle_from_the_leaving_atom": 116}, {"atoms": "Si2–F4", "group": "F", "length_ang": 1.594, "bond_order": 0.65, "charge": -0.57, "hydrogen_bonds_accepted": 0, "angle_from_the_leaving_atom": 113}], "imaginary_modes_counted_as_real_per_cm": ["3i"]}, {"point": "saddle 1", "what": "Between the two ends of its descents, Si2–F7 forms.", "unstable_mode_per_cm": "30i", "that_mode_mostly_changes": ["Si2–F7"], "free_energy_at_25_C_kJ_per_mol": {"ωB97M-V": 24.0, "PBE0-D3(BJ)": 24.6, "r²SCAN-D4": 19.9, "LC-ωPBE-D3(BJ)": 27.2, "CCSD(T)": 26.4, "ωB97M-V in C-PCM": 26.8}, "energy_without_thermal_terms_by_ωB97M-V_kJ_per_mol": -24.7, "centre": "Si2", "centre's_charge": 2.07, "centre's_neighbours": [{"atoms": "Si2–N5", "group": "NH(Si), which leaves", "length_ang": 1.663, "bond_order": 0.86, "charge": -1.23, "hydrogen_bonds_accepted": 0}, {"atoms": "Si2–F1", "group": "F", "length_ang": 1.595, "bond_order": 0.65, "charge": -0.57, "hydrogen_bonds_accepted": 0, "angle_from_the_leaving_atom": 115}, {"atoms": "Si2–F3", "group": "F", "length_ang": 1.596, "bond_order": 0.65, "charge": -0.57, "hydrogen_bonds_accepted": 0, "angle_from_the_leaving_atom": 115}, {"atoms": "Si2–F4", "group": "F", "length_ang": 1.594, "bond_order": 0.65, "charge": -0.57, "hydrogen_bonds_accepted": 0, "angle_from_the_leaving_atom": 111}, {"atoms": "Si2–F7", "group": "FH", "length_ang": 3.201, "bond_order": 0, "charge": -0.65, "hydrogen_bonds_accepted": 1, "angle_from_the_leaving_atom": 61}]}, {"point": "intermediate 1", "what": "an adduct", "molecules": "Si₂H₄NF₄⁻ + HF + H₂O", "free_energy_at_25_C_kJ_per_mol": {"ωB97M-V": -26.7, "PBE0-D3(BJ)": -19.7, "r²SCAN-D4": -27.7, "LC-ωPBE-D3(BJ)": -19.5, "CCSD(T)": -25.2, "ωB97M-V in C-PCM": -24.7}, "energy_without_thermal_terms_by_ωB97M-V_kJ_per_mol": -88.5, "centre": "Si2", "centre's_charge": 2.0, "centre's_neighbours": [{"atoms": "Si2–N5", "group": "NH(Si), which leaves", "length_ang": 1.714, "bond_order": 0.78, "charge": -1.2, "hydrogen_bonds_accepted": 0}, {"atoms": "Si2–F1", "group": "F", "length_ang": 1.704, "bond_order": 0.49, "charge": -0.64, "hydrogen_bonds_accepted": 0, "angle_from_the_leaving_atom": 91}, {"atoms": "Si2–F3", "group": "F", "length_ang": 1.641, "bond_order": 0.59, "charge": -0.61, "hydrogen_bonds_accepted": 0, "angle_from_the_leaving_atom": 124}, {"atoms": "Si2–F4", "group": "F", "length_ang": 1.73, "bond_order": 0.47, "charge": -0.62, "hydrogen_bonds_accepted": 1, "angle_from_the_leaving_atom": 92}, {"atoms": "Si2–F7", "group": "F", "length_ang": 1.642, "bond_order": 0.59, "charge": -0.61, "hydrogen_bonds_accepted": 0, "angle_from_the_leaving_atom": 123}], "imaginary_modes_counted_as_real_per_cm": ["20i"]}, {"point": "saddle 2", "what": "Between the two ends of its descents, Si2–O9 forms, H14 moves from O9 to F7 and H16 moves from F7 to N5.", "unstable_mode_per_cm": "69i", "that_mode_mostly_changes": ["Si2–O9"], "free_energy_at_25_C_kJ_per_mol": {"ωB97M-V": 7.9, "PBE0-D3(BJ)": 12.0, "r²SCAN-D4": 0.6, "LC-ωPBE-D3(BJ)": 11.0, "CCSD(T)": 12.6, "ωB97M-V in C-PCM": 11.9}, "energy_without_thermal_terms_by_ωB97M-V_kJ_per_mol": -57.2, "centre": "Si2", "centre's_charge": 2.04, "centre's_neighbours": [{"atoms": "Si2–N5", "group": "NH₂(Si), which leaves", "length_ang": 1.858, "bond_order": 0.55, "charge": -1.01, "hydrogen_bonds_accepted": 0}, {"atoms": "Si2–F1", "group": "F", "length_ang": 1.648, "bond_order": 0.6, "charge": -0.6, "hydrogen_bonds_accepted": 0, "angle_from_the_leaving_atom": 153}, {"atoms": "Si2–F3", "group": "F", "length_ang": 1.616, "bond_order": 0.6, "charge": -0.6, "hydrogen_bonds_accepted": 0, "angle_from_the_leaving_atom": 103}, {"atoms": "Si2–F4", "group": "F", "length_ang": 1.667, "bond_order": 0.54, "charge": -0.61, "hydrogen_bonds_accepted": 0, "angle_from_the_leaving_atom": 86}, {"atoms": "Si2–F8", "group": "F", "length_ang": 1.661, "bond_order": 0.56, "charge": -0.62, "hydrogen_bonds_accepted": 0, "angle_from_the_leaving_atom": 87}, {"atoms": "Si2–O9", "group": "OH₂", "length_ang": 3.523, "bond_order": 0, "charge": -0.86, "hydrogen_bonds_accepted": 0, "angle_from_the_leaving_atom": 84}], "other_changing_bonds": [{"atoms": "N5–H16", "length_ang": 1.123, "bond_order": 0.62}, {"atoms": "F7–H16", "length_ang": 1.386, "bond_order": 0.22}]}, {"point": "intermediate 2", "what": "an adduct", "molecules": "Si₂H₆NOF₄⁻ + HF", "free_energy_at_25_C_kJ_per_mol": {"ωB97M-V": -53.7, "PBE0-D3(BJ)": -42.5, "r²SCAN-D4": -55.6, "LC-ωPBE-D3(BJ)": -49.8, "CCSD(T)": -46.0, "ωB97M-V in C-PCM": -53.0}, "energy_without_thermal_terms_by_ωB97M-V_kJ_per_mol": -128.8, "centre": "Si2", "centre's_charge": 1.97, "centre's_neighbours": [{"atoms": "Si2–N5", "group": "NH₂(Si), which leaves", "length_ang": 2.0, "bond_order": 0.4, "charge": -0.94, "hydrogen_bonds_accepted": 0}, {"atoms": "Si2–F1", "group": "F", "length_ang": 1.685, "bond_order": 0.53, "charge": -0.64, "hydrogen_bonds_accepted": 0, "angle_from_the_leaving_atom": 178}, {"atoms": "Si2–F3", "group": "F", "length_ang": 1.689, "bond_order": 0.51, "charge": -0.65, "hydrogen_bonds_accepted": 0, "angle_from_the_leaving_atom": 87}, {"atoms": "Si2–F4", "group": "F", "length_ang": 1.707, "bond_order": 0.49, "charge": -0.64, "hydrogen_bonds_accepted": 0, "angle_from_the_leaving_atom": 88}, {"atoms": "Si2–F8", "group": "F", "length_ang": 1.698, "bond_order": 0.51, "charge": -0.65, "hydrogen_bonds_accepted": 0, "angle_from_the_leaving_atom": 86}, {"atoms": "Si2–O9", "group": "OH", "length_ang": 1.77, "bond_order": 0.53, "charge": -0.84, "hydrogen_bonds_accepted": 1, "angle_from_the_leaving_atom": 89}]}, {"point": "saddle 3", "what": "Between the two ends of its descents, Si2–N5 breaks.", "unstable_mode_per_cm": "68i", "that_mode_mostly_changes": ["Si2–N5"], "free_energy_at_25_C_kJ_per_mol": {"ωB97M-V": -29.0, "PBE0-D3(BJ)": -18.8, "r²SCAN-D4": -30.8, "LC-ωPBE-D3(BJ)": -20.6, "CCSD(T)": -27.0, "ωB97M-V in C-PCM": -33.1}, "energy_without_thermal_terms_by_ωB97M-V_kJ_per_mol": -88.0, "centre": "Si2", "centre's_charge": 2.05, "centre's_neighbours": [{"atoms": "Si2–N5", "group": "NH₂(Si), which leaves", "length_ang": 3.301, "bond_order": 0.03, "charge": -1.03, "hydrogen_bonds_accepted": 0}, {"atoms": "Si2–F1", "group": "F", "length_ang": 1.677, "bond_order": 0.53, "charge": -0.64, "hydrogen_bonds_accepted": 0, "angle_from_the_leaving_atom": 92}, {"atoms": "Si2–F3", "group": "F", "length_ang": 1.634, "bond_order": 0.59, "charge": -0.61, "hydrogen_bonds_accepted": 0, "angle_from_the_leaving_atom": 173}, {"atoms": "Si2–F4", "group": "F", "length_ang": 1.643, "bond_order": 0.59, "charge": -0.6, "hydrogen_bonds_accepted": 0, "angle_from_the_leaving_atom": 68}, {"atoms": "Si2–F7", "group": "F", "length_ang": 1.687, "bond_order": 0.53, "charge": -0.64, "hydrogen_bonds_accepted": 0, "angle_from_the_leaving_atom": 81}, {"atoms": "Si2–O9", "group": "OH", "length_ang": 1.691, "bond_order": 0.64, "charge": -0.84, "hydrogen_bonds_accepted": 1, "angle_from_the_leaving_atom": 72}]}, {"point": "the products' complex", "molecules": "SiHOF₅²⁻ + SiH₆N⁺", "free_energy_at_25_C_kJ_per_mol": {"ωB97M-V": -66.7, "PBE0-D3(BJ)": -50.1, "r²SCAN-D4": -70.2, "LC-ωPBE-D3(BJ)": -58.0, "CCSD(T)": -57.1, "ωB97M-V in C-PCM": -61.7}, "energy_without_thermal_terms_by_ωB97M-V_kJ_per_mol": -145.0, "centre": "Si2", "centre's_charge": 1.99, "centre's_neighbours": [{"atoms": "Si2–N5", "group": "NH₃(Si), which leaves", "length_ang": 3.631, "bond_order": 0, "charge": -0.8, "hydrogen_bonds_accepted": 0}, {"atoms": "Si2–F1", "group": "F", "length_ang": 1.721, "bond_order": 0.48, "charge": -0.65, "hydrogen_bonds_accepted": 0}, {"atoms": "Si2–F3", "group": "F", "length_ang": 1.711, "bond_order": 0.51, "charge": -0.66, "hydrogen_bonds_accepted": 0}, {"atoms": "Si2–F4", "group": "F", "length_ang": 1.713, "bond_order": 0.49, "charge": -0.66, "hydrogen_bonds_accepted": 0}, {"atoms": "Si2–F7", "group": "F", "length_ang": 1.721, "bond_order": 0.49, "charge": -0.67, "hydrogen_bonds_accepted": 0}, {"atoms": "Si2–F8", "group": "F", "length_ang": 1.713, "bond_order": 0.49, "charge": -0.67, "hydrogen_bonds_accepted": 0}, {"atoms": "Si2–O9", "group": "OH", "length_ang": 1.78, "bond_order": 0.53, "charge": -0.89, "hydrogen_bonds_accepted": 1}]}], "barrier": {"at_25_C_kJ_per_mol": {"ωB97M-V": 34.6, "PBE0-D3(BJ)": 31.7, "r²SCAN-D4": 28.2, "LC-ωPBE-D3(BJ)": 30.5, "CCSD(T)": 37.8, "ωB97M-V in C-PCM": 36.7}, "range_over_the_methods_kJ_per_mol": 9.6, "that_range_as_percent_of_ωB97M-V's_barrier": 28, "by_ωB97M-V_it_runs": "from intermediate 1 to saddle 2", "its_parts_by_ωB97M-V_kJ_per_mol": {"energy_in_a_vacuum": 62.6, "the_continuum": -31.3, "zero_point_energy": -0.2, "thermal_enthalpy": -2.4, "minus_T_times_entropy": 5.8}, "the_same_rise_by_the_structures'_B3LYP-D4_kJ_per_mol": 32.5}, "rates": [{"celsius": 25, "barrier_by_ωB97M-V_kJ_per_mol": 34.6, "log10_of_the_rate_per_second_with_1_mol_per_L_of_etchant": {"ωB97M-V": 6.7, "PBE0-D3(BJ)": 7.2, "r²SCAN-D4": 7.8, "LC-ωPBE-D3(BJ)": 7.4, "CCSD(T)": 6.2, "ωB97M-V in C-PCM": 6.4}}, {"celsius": 80, "barrier_by_ωB97M-V_kJ_per_mol": 35.5, "log10_of_the_rate_per_second_with_1_mol_per_L_of_etchant": {"ωB97M-V": 7.6, "PBE0-D3(BJ)": 7.9, "r²SCAN-D4": 8.6, "LC-ωPBE-D3(BJ)": 7.5, "CCSD(T)": 7.1, "ωB97M-V in C-PCM": 7.3}}], "another_path": {"mechanism": "associative: the centre takes a new group, and the bond breaks afterwards", "points": ["the reactants' complex", "saddle 1", "intermediate 1", {"point": "saddle 4", "what": "Between the two ends of its descents, Si2–F8 forms and H10 moves from F8 to N5.", "unstable_mode_per_cm": "114i", "that_mode_mostly_changes": ["Si2–F8", "F8–H10"], "free_energy_at_25_C_kJ_per_mol": {"ωB97M-V": 7.1, "PBE0-D3(BJ)": 15.3, "r²SCAN-D4": 2.0, "LC-ωPBE-D3(BJ)": 12.7, "CCSD(T)": 11.8, "ωB97M-V in C-PCM": 12.6}, "energy_without_thermal_terms_by_ωB97M-V_kJ_per_mol": -59.3, "centre": "Si2", "centre's_charge": 2.04, "centre's_neighbours": [{"atoms": "Si2–N5", "group": "NH₂(Si), which leaves", "length_ang": 1.863, "bond_order": 0.52, "charge": -0.99, "hydrogen_bonds_accepted": 0}, {"atoms": "Si2–F1", "group": "F", "length_ang": 1.643, "bond_order": 0.6, "charge": -0.59, "hydrogen_bonds_accepted": 0, "angle_from_the_leaving_atom": 147}, {"atoms": "Si2–F3", "group": "F", "length_ang": 1.671, "bond_order": 0.53, "charge": -0.62, "hydrogen_bonds_accepted": 0, "angle_from_the_leaving_atom": 86}, {"atoms": "Si2–F4", "group": "F", "length_ang": 1.663, "bond_order": 0.55, "charge": -0.62, "hydrogen_bonds_accepted": 0, "angle_from_the_leaving_atom": 87}, {"atoms": "Si2–F7", "group": "F", "length_ang": 1.621, "bond_order": 0.6, "charge": -0.6, "hydrogen_bonds_accepted": 0, "angle_from_the_leaving_atom": 106}, {"atoms": "Si2–F8", "group": "F", "length_ang": 2.805, "bond_order": 0.07, "charge": -0.75, "hydrogen_bonds_accepted": 2, "angle_from_the_leaving_atom": 61}], "other_changing_bonds": [{"atoms": "N5–H10", "length_ang": 1.078, "bond_order": 0.69}, {"atoms": "F8–H10", "length_ang": 1.523, "bond_order": 0.14}], "other_imaginary_modes_counted_as_real_per_cm": ["7i"]}, {"point": "intermediate 3", "what": "an adduct", "molecules": "Si₂H₅NF₅⁻ + H₂O", "free_energy_at_25_C_kJ_per_mol": {"ωB97M-V": -92.9, "PBE0-D3(BJ)": -76.2, "r²SCAN-D4": -92.0, "LC-ωPBE-D3(BJ)": -84.3, "CCSD(T)": -88.4, "ωB97M-V in C-PCM": -86.1}, "energy_without_thermal_terms_by_ωB97M-V_kJ_per_mol": -164.6, "centre": "Si2", "centre's_charge": 2.0, "centre's_neighbours": [{"atoms": "Si2–N5", "group": "NH₂(Si), which leaves", "length_ang": 1.979, "bond_order": 0.41, "charge": -0.94, "hydrogen_bonds_accepted": 0}, {"atoms": "Si2–F1", "group": "F", "length_ang": 1.68, "bond_order": 0.54, "charge": -0.64, "hydrogen_bonds_accepted": 0, "angle_from_the_leaving_atom": 180}, {"atoms": "Si2–F3", "group": "F", "length_ang": 1.695, "bond_order": 0.51, "charge": -0.65, "hydrogen_bonds_accepted": 0, "angle_from_the_leaving_atom": 87}, {"atoms": "Si2–F4", "group": "F", "length_ang": 1.691, "bond_order": 0.52, "charge": -0.65, "hydrogen_bonds_accepted": 0, "angle_from_the_leaving_atom": 88}, {"atoms": "Si2–F7", "group": "F", "length_ang": 1.693, "bond_order": 0.51, "charge": -0.65, "hydrogen_bonds_accepted": 0, "angle_from_the_leaving_atom": 87}, {"atoms": "Si2–F8", "group": "F", "length_ang": 1.724, "bond_order": 0.47, "charge": -0.61, "hydrogen_bonds_accepted": 1, "angle_from_the_leaving_atom": 88}], "imaginary_modes_counted_as_real_per_cm": ["36i"]}, {"point": "held point 1", "what": "No lower saddle was found for this part, in which Si2–N5 breaks. In its place this is the structure relaxed with Si2–N5 held apart, from which DFT falls to the bonded side when it's let go.", "force_left_on_that_bond_eV_per_ang": 0.05, "free_energy_at_25_C_kJ_per_mol": {"ωB97M-V": -55.9, "PBE0-D3(BJ)": -41.9, "r²SCAN-D4": -56.4, "LC-ωPBE-D3(BJ)": -42.6, "CCSD(T)": -56.1, "ωB97M-V in C-PCM": -54.5}, "energy_without_thermal_terms_by_ωB97M-V_kJ_per_mol": -111.6, "centre": "Si2", "centre's_charge": 2.09, "centre's_neighbours": [{"atoms": "Si2–N5", "group": "NH₂(Si), which leaves", "length_ang": 3.418, "bond_order": 0, "charge": -1.04, "hydrogen_bonds_accepted": 0}, {"atoms": "Si2–F1", "group": "F", "length_ang": 1.625, "bond_order": 0.6, "charge": -0.6, "hydrogen_bonds_accepted": 0, "angle_from_the_leaving_atom": 176}, {"atoms": "Si2–F3", "group": "F", "length_ang": 1.636, "bond_order": 0.59, "charge": -0.6, "hydrogen_bonds_accepted": 0, "angle_from_the_leaving_atom": 68}, {"atoms": "Si2–F4", "group": "F", "length_ang": 1.673, "bond_order": 0.55, "charge": -0.64, "hydrogen_bonds_accepted": 0, "angle_from_the_leaving_atom": 90}, {"atoms": "Si2–F7", "group": "F", "length_ang": 1.635, "bond_order": 0.59, "charge": -0.6, "hydrogen_bonds_accepted": 0, "angle_from_the_leaving_atom": 69}, {"atoms": "Si2–F8", "group": "F", "length_ang": 1.695, "bond_order": 0.52, "charge": -0.61, "hydrogen_bonds_accepted": 1, "angle_from_the_leaving_atom": 84}]}, "the products' complex"], "barrier_at_25_C_kJ_per_mol": {"ωB97M-V": 37.0, "PBE0-D3(BJ)": 35.0, "r²SCAN-D4": 35.6, "LC-ωPBE-D3(BJ)": 41.8, "CCSD(T)": 37.0, "ωB97M-V in C-PCM": 37.3}}, "net_reaction": {"about": "That bond's reaction with the neutral reagent, between separate molecules in the continuum with no explicit water, each at 1 mol/L but for water, which is pure. Against eight measured equilibria, ωB97M-V's net reactions are 28 kJ/mol (109%) too favourable for the four in which HF replaces a borate's OH, and 6 (47%) off on average for the rest. Against the NBS tables (Wagman et al., J. Phys. Chem. Ref. Data 11, Suppl. 2, 1982), ωB97M-V in SMD hydrates a lone HF 14 kJ/mol (43%) too weakly, and a water 4 kJ/mol (16%) too strongly, which by itself makes the side with HF too high.", "smiles": "F + F[Si](F)(F)N[SiH3] >> F[Si](F)(F)F + N[SiH3]", "free_energy_at_25_C_kJ_per_mol": {"ωB97M-V": -42.2, "PBE0-D3(BJ)": -39.2, "r²SCAN-D4": -49.1, "LC-ωPBE-D3(BJ)": -36.0, "CCSD(T)": -45.0, "ωB97M-V in C-PCM": -45.2}, "energy_without_thermal_terms_by_ωB97M-V_kJ_per_mol": -36.1}, "other_saddles_or_held_points": {"about": "These are the structures' own B3LYP-D4 energies, with no thermal terms, above the reactants' complex. None is on the paths above.", "list": [{"between": ["intermediate 2", "an adduct"], "is_a_saddle": true, "energy_kJ_per_mol": -23.0, "changing_bonds_ang": ["Si–O 3.19"]}, {"between": ["intermediate 1", "an adduct"], "is_a_saddle": true, "energy_kJ_per_mol": -3.5, "changing_bonds_ang": ["N–H 1.19", "F–H 1.26", "O–H 1.35", "O–H 1.11"]}, {"between": ["the reactants' complex", "an adduct"], "is_a_saddle": true, "energy_kJ_per_mol": 1.3, "changing_bonds_ang": ["Si–O 3.01"]}]}, "starts_in_the_search": 10227, "doubts": ["Some of these results are doubtful; see the notes after them."], "series": ["Si–NHSiH₃, with NH₂ or F on the centre, in which what changes is the number of F groups on the centre", "Si–NHSiH₃, with OH or F on the centre, in which what changes is the number of F groups on the centre", "SiF–NHSiH₃, with F or NHSiH₃ on the centre, in which what changes is the number of NHSiH₃ groups on the centre", "SiF₃ bound to N, in which what changes is the group that leaves", "SiF₃ bound to SiH₃ through a bridge, in which what changes is the bridge", "SiF₃–NHSiH₃ with each etchant"], "structures_ang": {"the separate cluster": ["F -2.493 -0.786 0.443", "Si -0.960 -1.150 0.191", "F -0.866 -1.523 -1.352", "F -0.737 -2.488 1.025", "N 0.131 0.044 0.590", "Si 0.981 1.204 -0.412", "H 0.312 0.137 1.595", "H 0.671 2.580 0.040", "H 0.517 0.998 -1.800", "H 2.444 0.985 -0.320"], "the reactants' complex": ["F 3.102 0.117 -0.276", "Si 1.595 0.636 -0.340", "F 1.693 2.156 0.142", "F 1.199 0.735 -1.880", "N 0.569 -0.341 0.522", "Si 0.857 -1.372 1.898", "F -2.043 -0.197 -0.320", "F -2.478 -1.601 -2.125", "O -1.583 2.357 -0.884", "H -0.429 -0.301 0.216", "H -0.003 -0.964 3.035", "H 0.553 -2.785 1.564", "H 2.283 -1.240 2.273", "H -2.286 -0.979 -1.325", "H -1.241 2.371 -1.789", "H -1.789 1.407 -0.709"], "saddle 1": ["F 1.519 0.552 -1.615", "Si 0.623 1.517 -0.716", "F -0.137 2.434 -1.779", "F 1.644 2.484 0.034", "N -0.365 0.737 0.370", "Si -0.550 0.842 2.101", "F -1.574 -0.534 -1.819", "F -0.376 -2.461 -2.073", "O 1.255 -2.574 0.047", "H -1.028 0.122 -0.130", "H -1.904 1.335 2.450", "H -0.364 -0.495 2.714", "H 0.476 1.780 2.608", "H -0.992 -1.481 -1.956", "H 1.117 -1.728 0.499", "H 0.656 -2.531 -0.736"], "intermediate 1": ["F -1.394 -1.721 1.727", "Si -0.547 -0.248 1.597", "F -1.672 0.478 2.545", "F 0.315 1.251 1.546", "N -0.636 -0.316 -0.113", "Si -1.367 -1.550 -1.083", "F 0.692 -0.886 2.465", "F 1.203 1.560 -2.434", "O 2.206 1.948 -0.224", "H -0.207 0.450 -0.631", "H -2.827 -1.692 -0.846", "H -1.169 -1.153 -2.501", "H -0.748 -2.887 -0.891", "H 1.619 1.707 -1.540", "H 1.554 1.683 0.467", "H 2.978 1.377 -0.084"], "saddle 2": ["F -1.360 1.815 -1.577", "Si -0.027 1.175 -0.850", "F 1.213 1.861 -1.629", "F -0.243 -0.198 -1.771", "N 0.805 0.069 0.389", "Si 1.794 -1.325 -0.188", "F -0.968 -0.913 1.867", "F -0.243 2.250 0.398", "O -3.004 -0.202 0.434", "H 1.353 0.657 1.029", "H 2.702 -1.664 0.930", "H 0.885 -2.449 -0.476", "H 2.573 -0.923 -1.376", "H -2.257 -0.481 1.033", "H -3.237 0.691 0.728", "H 0.014 -0.362 1.059"], "intermediate 2": ["F 2.667 1.204 -0.499", "Si 1.050 0.730 -0.469", "F 1.097 0.165 -2.061", "F 0.873 1.221 1.156", "N -0.887 0.230 -0.458", "Si -1.752 0.256 1.119", "F 0.752 -2.980 -0.929", "F 0.539 2.262 -0.992", "O 1.431 -0.909 0.079", "H -1.359 0.855 -1.122", "H -3.112 -0.282 0.876", "H -1.038 -0.619 2.066", "H -1.849 1.654 1.577", "H 1.037 -2.094 -0.502", "H 1.515 -0.992 1.040", "H -0.964 -0.702 -0.881"], "saddle 3": ["F -1.542 -0.396 1.413", "Si -0.254 0.625 1.746", "F -0.938 1.223 3.103", "F 0.644 -0.687 2.159", "N 1.489 -0.549 -0.801", "Si 0.437 -1.673 -1.568", "F 1.128 1.581 1.903", "F -2.652 1.376 -1.094", "O -0.691 1.512 0.373", "H 1.796 0.280 -1.308", "H 1.035 -2.460 -2.688", "H -0.718 -0.930 -2.130", "H -0.025 -2.648 -0.549", "H 2.233 -0.890 -0.196", "H -0.081 2.225 0.131", "H -1.862 1.410 -0.494"], "the products' complex": ["F 0.890 0.944 -0.414", "Si -0.578 1.588 -1.039", "F 0.188 3.092 -1.318", "F -2.056 2.201 -1.650", "N -0.071 -1.183 1.253", "Si 1.629 -1.571 0.709", "F -1.007 2.127 0.538", "F -0.119 1.087 -2.612", "O -1.330 0.005 -0.725", "H -0.088 -0.551 2.064", "H 1.961 -2.837 1.399", "H 1.587 -1.774 -0.748", "H 2.520 -0.492 1.157", "H -0.641 -0.691 0.459", "H -0.595 -2.022 1.531", "H -2.287 0.076 -0.604"], "saddle 4": ["F -0.633 2.172 0.690", "Si -0.279 1.048 -0.455", "F 1.310 1.061 0.063", "F -1.906 0.774 -0.663", "N -0.016 -0.756 -0.834", "Si 1.598 -1.349 -1.392", "F -0.031 1.849 -1.843", "F -0.568 -0.813 1.622", "O -1.641 0.871 3.261", "H -0.230 -1.101 0.165", "H 1.342 -2.652 -2.045", "H 2.459 -1.515 -0.208", "H 2.150 -0.384 -2.361", "H -1.231 0.201 2.643", "H -1.547 1.706 2.779", "H -0.778 -1.112 -1.423"], "intermediate 3": ["F -1.710 2.097 -1.033", "Si -0.319 1.180 -0.814", "F -0.161 1.667 0.801", "F 0.691 2.439 -1.319", "N 1.311 0.091 -0.547", "Si 1.135 -1.596 0.064", "F -0.381 0.563 -2.390", "F -1.241 -0.177 -0.282", "O -2.510 -0.451 2.125", "H 1.922 0.622 0.086", "H 2.504 -2.154 0.169", "H 0.514 -1.548 1.400", "H 0.357 -2.372 -0.918", "H -1.907 -0.130 2.812", "H -2.020 -0.312 1.288", "H 1.815 0.081 -1.442"], "held point 1": ["F 1.215 -0.164 3.559", "Si 0.934 0.144 1.987", "F 0.529 1.710 1.742", "F 2.530 0.528 1.663", "N 0.123 0.783 -1.271", "Si 0.437 -0.667 -2.136", "F 1.092 -1.200 1.070", "F -0.717 -0.209 2.133", "O -2.685 0.296 0.233", "H -0.817 0.943 -0.907", "H -0.378 -1.746 -1.530", "H 0.103 -0.623 -3.592", "H 1.882 -1.005 -2.053", "H 0.568 1.659 -1.539", "H -2.006 0.079 0.902", "H -2.809 -0.528 -0.261"]}, "notes_on_the_results": {"doubts": ["For saddle 1: the surface is so flat that the vibrations don't confirm it as a saddle."]}, "run_times": ["search by a learned potential (OrbMol-v2) plus a model of solvation (16 atoms): 998 s on 16 vCPUs (AMD EPYC).", "convergence of saddles, with the descents to their ends, by B3LYP-D4 in C-PCM water, in PySCF, 8 runs (16 atoms): 230 to 634 s each on 8 vCPUs (AMD EPYC, Intel Xeon).", "relaxation of the lowest candidates by B3LYP-D4 in C-PCM water, in PySCF, 8 runs (16 atoms): 20 to 279 s each on 8 vCPUs (AMD EPYC, Intel Xeon).", "vibrations by B3LYP-D4 in C-PCM water, in PySCF, 10 runs (16 atoms): 182 to 251 s each on 16 vCPUs (AMD EPYC, Intel Xeon).", "def2-TZVPD single points in PySCF, in four functionals in SMD water, and in ωB97M-V also in C-PCM and a vacuum, 18 runs (2 to 16 atoms): 11 to 693 s each on 4 vCPUs (AMD EPYC, Intel Xeon).", "search by a learned potential (OrbMol-v2) plus a model of solvation, 5 runs (2 to 10 atoms): 11 to 308 s each on 4 vCPUs (AMD EPYC, Intel Xeon).", "relaxation of the lowest candidates by B3LYP-D4 in C-PCM water, in PySCF, 5 runs (2 to 10 atoms): 12 to 163 s each on 4 vCPUs (AMD EPYC, Intel Xeon).", "vibrations by B3LYP-D4 in C-PCM water, in PySCF, 5 runs (2 to 10 atoms): 7 to 110 s each on 4 vCPUs (AMD EPYC)."]}